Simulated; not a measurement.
{"series": "Loss of OSiMe3 from Al(OSiMe3)Z2 as a radical, in the gas", "what_changes": "the ligand Z, which stays", "about": "These values are gathered from the members' own records, and the series may have further members that aren't given here. A pair of members is compared in the methods that have both. The methods disagree on it if two put it in opposite orders, each by more than any stated margin, and it's otherwise too close to tell if one is within that margin. Signs are counted likewise. A percentage is null where the mean size is within the margin. Agreement between methods doesn't show that they're right.", "quantities": [{"quantity": "the reaction's enthalpy at 298 K, in kJ/mol", "methods_and_checks": ["Single points, in Gaussian bases, on PBE0-D3(BJ) structures, with shared vibrational and spin–orbit terms. CCSD(T) is in a triple-zeta basis, with MP2's correction to quadruple zeta. A member may never have been made. The check that follows covers only the members that are marked as within it. On 36 measured main-group bond enthalpies (nearly all to H, halogens or alkyls, and none of them to Ga or In), ωB97M-V is off by a mean of 10 kJ/mol (3.1%), and passes the marks that were set beforehand."], "members": [{"member": "AlH2(OSiMe3) (Z = H)", "ωB97M-V": 566.9, "PBE0-D3(BJ)": 535.5, "r²SCAN-D4": 535.1, "ωB97M(2)": 567.1, "CCSD(T)": 570.7}, {"member": "AlMe2(OSiMe3) (Z = Me)", "ωB97M-V": 574.5, "PBE0-D3(BJ)": 542.0, "r²SCAN-D4": 541.6, "ωB97M(2)": 573.9, "CCSD(T)": 578.2}, {"member": "AlCl2(OSiMe3) (Z = Cl)", "ωB97M-V": 556.3, "PBE0-D3(BJ)": 526.6, "r²SCAN-D4": 525.3, "ωB97M(2)": 555.4, "CCSD(T)": 563.2}, {"member": "Al(OSiMe3)3 (Z = OSiMe3, trimethylsiloxo)", "ωB97M-V": 568.9, "PBE0-D3(BJ)": 536.6, "r²SCAN-D4": 534.5, "ωB97M(2)": 560.0, "CCSD(T)": 570.8}], "agreement": {"margin": 4.0, "all methods": {"on_each_member's_sign": {"agree": 4, "disagree": 0}, "on_each_pair's_order": {"agree": 5, "disagree": 0, "too_close_to_tell": 1}}, "PBE0-D3(BJ) against ωB97M-V": {"on_each_member's_sign": {"agree": 4, "disagree": 0}, "on_each_pair's_order": {"agree": 5, "disagree": 0, "too_close_to_tell": 1}, "mean_difference": -31.5, "mean_absolute_difference_as_percent_of_the_mean_size": 5.6, "mean_absolute_difference_in_changes_between_members_as_percent_of_their_mean_size": 16.4}, "r²SCAN-D4 against ωB97M-V": {"on_each_member's_sign": {"agree": 4, "disagree": 0}, "on_each_pair's_order": {"agree": 5, "disagree": 0, "too_close_to_tell": 1}, "mean_difference": -32.5, "mean_absolute_difference_as_percent_of_the_mean_size": 5.7, "mean_absolute_difference_in_changes_between_members_as_percent_of_their_mean_size": 20.0}, "ωB97M(2) against ωB97M-V": {"on_each_member's_sign": {"agree": 4, "disagree": 0}, "on_each_pair's_order": {"agree": 5, "disagree": 0, "too_close_to_tell": 1}, "mean_difference": -2.55, "mean_absolute_difference_as_percent_of_the_mean_size": 0.5, "mean_absolute_difference_in_changes_between_members_as_percent_of_their_mean_size": 48.8}, "CCSD(T) against ωB97M-V": {"on_each_member's_sign": {"agree": 4, "disagree": 0}, "on_each_pair's_order": {"agree": 5, "disagree": 0, "too_close_to_tell": 1}, "mean_difference": 4.08, "mean_absolute_difference_as_percent_of_the_mean_size": 0.7, "mean_absolute_difference_in_changes_between_members_as_percent_of_their_mean_size": 26.7}}}, {"quantity": "the length of the bond that breaks, in Å", "methods_and_checks": ["Relaxed in PBE0-D3(BJ), in the DFT code. On 33 measured gas-phase bond lengths, PBE0-D3(BJ) is off by a mean of 0.009 Å (0.5%), and passes the marks that were set beforehand."], "members": [{"member": "AlH2(OSiMe3) (Z = H)", "PBE0-D3(BJ)": 1.676}, {"member": "AlMe2(OSiMe3) (Z = Me)", "PBE0-D3(BJ)": 1.691}, {"member": "AlCl2(OSiMe3) (Z = Cl)", "PBE0-D3(BJ)": 1.658}, {"member": "Al(OSiMe3)3 (Z = OSiMe3, trimethylsiloxo)", "PBE0-D3(BJ)": 1.676}]}]}